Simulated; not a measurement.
{"formula": "Sn3GeBr8", "space_group": "R-3m", "property": "Bader charges", "method": {"name": "r²SCAN+rVV10, with Bader's analysis of the density", "program": "our DFT code", "known_error": "In our tests on over 100 crystals, our DFT code's and VASP's mean charges of an element differed by 0.01 e in the median, and by about 0.3 e at most, in perchlorates, where our DFT code's match a calculation with all the electrons."}, "notes": ["A Bader charge is not an oxidation state: in a salt it's usually smaller, and in an alloy it also counts how the atoms share the space.", "Our own script averages the atoms' charges, and gives any maximum of the density on a bond between two like atoms of a non-metal or metalloid to those atoms.", "The values leave out spin–orbit coupling.", "The remaining notes are on the crystal's structure and ground state.", "The gap of a halide in r²SCAN+rVV10 is typically 25 to 35% too narrow, by our tests."], "values": {"mean_charges_e": {"Sn": 1.18, "Ge": 1.01, "Br": -0.57}, "mean_basin_volumes_Å3": {"Sn": 23.4, "Ge": 18.0, "Br": 37.7}}, "structure": {"cell": {"a": 8.463, "c": 19.041}, "sites": [["Sn", "9d", 0.5, 0, 0.5], ["Ge", "3b", 0, 0, 0.5], ["Br", "6c", 0, 0, 0.2554], ["Br", "18h", 0.1582, 0.8418, 0.586]], "relaxed_in": "r²SCAN+rVV10", "starting_structure": "a calculated one from the Alexandria database"}, "ground_state": {"method": "r²SCAN+rVV10", "program": "our DFT code", "energy_above_hull_meV_per_atom": 49, "magnetic_order": "none"}, "run_times": {"this_property": ["Our DFT code, r²SCAN+rVV10 single point with Bader charges (12 atoms, 98 k-points): 28 s on 4 vCPUs (Intel Xeon)."]}}